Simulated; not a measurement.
{"formula": "Zn2AlO2N", "space_group": "Cmc2_1", "property": "point defect", "of": {"defect": "Mg on Al's site"}, "method": {"name": "HSE06 supercell at one k-point, with the atoms held where r²SCAN left them after a search in PBEsol, and corrected for its size", "program": "VASP 6.6.1, with our DFT code for the band gap and the permittivities, and pydefect 0.10.1 for the correction", "known_error": "Only two deep acceptors' levels were checked, which were 0.06 and 0.13 eV deeper than measured; it binds localised holes less deeply than our study in r²SCAN, by up to 2 eV in the widest gaps."}, "notes": ["Charges from +1 to −1 were calculated, in a supercell of 72 atoms whose images lie 9.5 Å apart. There, at one mean-value k-point, away from Γ, VASP relaxed nine defect structures with PBEsol, and then, with r²SCAN, the best at each charge that the defect held. A relaxation stops, often at its first step in the second functional, once it is predicted to gain under 4 meV more in the first or 8 meV in the second, and that gain is counted. One that runs out of steps may have up to 50 meV left. The size correction (after Kumagai and Oba) uses a static permittivity of 8.0 to 10.1 by axis.", "Each charge's spin was chosen at a k-point that splits degenerate levels, and in PBEsol unless another came close there, so a higher one may be the true one. Only the nearest neighbours are listed, so longer bonds may be left out.", "The remaining notes are on the crystal's structure and ground state.", "The gap of an oxide of Zn, Cd, In or tetravalent Sn in r²SCAN is often half the real one."], "caution": "Some of these results are doubtful; see the notes after them.", "structure": {"cell": {"a": 9.463, "b": 5.531, "c": 5.169}, "sites": [["Zn", "8b", 0.1594, 0.1751, 0], ["Al", "4a", 0, 0.3406, 0.4963], ["O", "8b", 0.1551, 0.1761, 0.6045], ["N", "4a", 0, 0.3548, 0.1405]], "relaxed_in": "r²SCAN", "starting_structure": "a calculated one from the Alexandria database"}, "values": {"host_band_gap_eV": 3.31, "stable_charges": [1, 0, -1], "transition_levels": [{"charges": "+1/0", "above_valence_band_eV": 0.34, "below_conduction_band_eV": 2.97}, {"charges": "0/-1", "above_valence_band_eV": 1.16, "below_conduction_band_eV": 2.15}]}, "ground_state": {"method": "r²SCAN", "program": "our DFT code", "energy_above_hull_meV_per_atom": 10, "magnetic_order": "none"}, "notes_on_the_results": {"notes": ["VASP then ran HSE06 on four of the defect's structures and on the perfect cell, with the atoms held. Those are the states that were stable in r²SCAN or might become so, and the hybrid hasn't tested any other charge. The valence-band top is the perfect cell's highest level, moved by r²SCAN's step from its k-point to the true top, and the gap of 3.3 eV is HSE06's by our DFT code.", "As the Fermi level rises through the gap, the defect's charge goes from +1 to 0, then −1. (+1/0) lies 0.34 eV above the valence-band top and 2.97 eV below the conduction-band bottom. (0/−1) lies 1.16 eV above the valence-band top and 2.15 eV below the conduction-band bottom.", "Counting from the valence-band top, the study from r²SCAN's energies, in the same gap, has (0/−1) at 1.44 eV. That study's energy at a charge of 0 isn't plain r²SCAN's, whose self-interaction tends to spread a carrier. The trapped hole's energy is taken from its orbital, as calculated in the same structure without that carrier.", "At a charge of −1, it has 2 O at 1.95 Å and 2 N at 1.99 Å, where Al had 2 O at 1.81 Å and 2 N at 1.84 Å. At a charge of 0, with one unpaired electron and 64% of the atoms' spin on one N, it has 2 O at 1.93 Å and 2 N at 1.98 to 2.10 Å, where Al had 2 O at 1.81 Å and 2 N at 1.84 Å. At a charge of +1, with two unpaired electrons and 59% of the atoms' spin on two N, it has 2 O at 1.94 Å and 2 N at 2.04 to 2.07 Å, where Al had 2 O at 1.81 Å and 2 N at 1.84 Å.", "At a charge of +1, HSE06 leaves a force of 0.9 eV/Å, net of any in the perfect cell, on an atom, so that state might gain up to some tenths of an eV by relaxing. With self-interaction taken out, the study in r²SCAN traps a hole 1.44 eV from the valence-band top, at a charge of 0. Methods can differ by half an eV or more on such a carrier, even on one structure.", "In the study in r²SCAN, the last hole at a charge of +1 is bound hardly more deeply, if at all, than one that traps itself in the perfect crystal, which gains 0.30 eV with its self-interaction avoided. So it may belong or pass to the host, and that charge may not be stable. HSE06 often makes so wide a gap too narrow, by a few tenths of an eV or, in the widest, by over 2 eV, so levels may lie further from one edge or both than is given, and one just inside the true gap may be missed."]}, "run_times": {"this_property": ["Our DFT code, r²SCAN single point (12 atoms, 72 k-points): 8 s on 4 vCPUs (AMD EPYC).", "Our DFT code, HSE06 single point with band energies (12 atoms, 105 k-points, bands at 4 k-points): 80 s on 16 vCPUs (AMD EPYC).", "Our DFT code, r²SCAN single point with band energies (12 atoms, 126 k-points, bands at 4 k-points): 25 s on 4 vCPUs (Intel Xeon Platinum 8259CL).", "Our DFT code, r²SCAN DFPT Γ-point phonons, permittivity and Born charges with their ground state (12 atoms, 120 k-points, further k-points of its own for the field's response): 38 s on 16 vCPUs (AMD EPYC).", "pydefect, finite-size charge corrections, 15 runs: 2 to 3 s each on 4 vCPUs, summing to 33 s.", "Its runs, timed or not, include those on the perfect crystal, and the semilocal search for the defect's structures."]}}